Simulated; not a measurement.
{"formula": "Co", "space_group": "P6_3/mmc", "property": "a calculation that gave no result", "of": "the elastic constants, and the bulk, shear and Young's moduli, in HSE06", "method": {"name": "small strains in HSE06, starting from the crystal as relaxed in HSE06+D3", "program": "dft", "in_general": "The crystal is relaxed in HSE06, with D3 dispersion if its ground state is in HSE06+D3 or has layers, chains or molecules, and strained slightly along each independent direction, in its magnetic order. Each cell's atoms are relaxed on a coarse k-mesh, and r²SCAN's change of stress on a fine one corrects for that, except in magnetic, correlated or nearly gapless insulators. The moduli are Hill's means at 0 K. The DFT code relaxes the crystal and each strained cell's atoms, and gives the stresses. Our own scripts combine them and fit the constants."}, "notes": ["Its times may leave out other runs that it had begun."], "structure": {"cell": {"a": 2.451, "c": 4.359}, "sites": [["Co", "2c", "1/3", "2/3", 0.25]], "relaxed_in": "HSE06+D3", "starting_structure": "a measured one from the Crystallography Open Database"}, "notes_on_the_results": {"notes": ["The electrons did not reach self-consistency."]}, "run_times": {"this_calculation": ["r²SCAN+rVV10 relaxation in a fixed cell for the elastic constants, 4 runs (2 atoms, 20,691 k-points, spin-polarised): from 22 s (1 step) to 9.6 min (7 steps) on 16 vCPUs (Intel Xeon), summing to 11 min.", "r²SCAN+rVV10 relaxation in a fixed cell for the elastic constants, with its SCF unconverged, 4 runs (2 atoms, 20,691 k-points, spin-polarised): 6.0 to 14 min each on 16 vCPUs (Intel Xeon), summing to 38 min.", "Together these used 13 vCPU-hours."]}}